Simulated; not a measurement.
{"formula": "MnIrCl6", "space_group": "C2", "property": "one free layer's structure and bands, and the energy to peel it off the crystal", "method": {"name": "r²SCAN+U+rVV10 (U = 1.7 eV on Mn)", "program": "dft", "known_error": "Layers with moments or a Hubbard U are all but untested against measurement, and in our tests of r²SCAN+rVV10 on others its exfoliation energies lay within the wide scatter of measurements for three crystals and 35% under the one measurement for a fourth, and of gapless layers only graphene has been compared, whose work function it put 0.3 eV too low."}, "notes": ["The layer's gap and levels depend on the Hubbard U, and on the program: in our tests on three such layers, two programs' gaps differed by 0.03 to 0.5 eV.", "The layer's values leave out spin–orbit coupling.", "The free layer keeps the order of spins that it has within the crystal, and no other was tried.", "The shortest contact between the crystal's layers is Cl–Cl.", "The layer was relaxed with about 14 Å of vacuum between its images, keeping its symmetry, and wasn't tested for distortions or unstable vibrations. Its cell is converged to about 0.3% by its stress, with any steps made between relaxations in fixed cells.", "The space group and the ground state are the bulk crystal's, as are the sizes of the errors in the later notes, though their warnings about the method hold for the layer too.", "The remaining notes are on the crystal's structure and ground state.", "The magnetic orders were compared without spin–orbit coupling, which is strong on Ir, and can change which is lowest.", "r²SCAN+U+rVV10 can choose the wrong magnetic order, or give one to a crystal that really has none."], "caution": "The crystal's structure or ground state is in some doubt; see the notes after the results.", "structure": {"free_layer": {"layer_group_in_its_standard_setting": "c211", "cell": {"a": 6.143, "b": 6.143, "gamma": 120.06}, "columns": ["element", "x", "y", "height_Å", "moment_within_its_sphere_μB"], "atoms": [["Mn", 0.0014, 0.9986, 0.0, 4.33], ["Ir", 0.3331, 0.6669, 0.0, -0.38], ["Cl", 0.3275, 0.355, -1.354, -0.01], ["Cl", 0.0253, 0.6733, -1.346, -0.02], ["Cl", 0.6477, 0.9743, -1.326, -0.04], ["Cl", 0.0257, 0.3523, 1.326, -0.04], ["Cl", 0.3267, 0.9747, 1.346, -0.02], ["Cl", 0.645, 0.6725, 1.354, -0.01]], "relaxed_in": "r²SCAN+U+rVV10 (U = 1.7 eV on Mn)"}, "bulk_crystal": {"cell": {"a": 6.133, "b": 10.605, "c": 5.992, "beta": 110.01}, "sites": [["Mn", "2a", 0, 0, 0], ["Ir", "2a", 0, 0.668, 0], ["Cl", "4c", 0.2304, 0.8251, 0.2413], ["Cl", "4c", 0.2336, 0.6655, 0.7655], ["Cl", "4c", 0.2377, 0.5137, 0.2399]], "relaxed_in": "r²SCAN+U+rVV10 (U = 1.7 eV on Mn)", "starting_structure": "a calculated one from the Open Quantum Materials Database"}}, "values": {"exfoliation_energy_meV_per_Å2": 15.0, "exfoliation_energy_meV_per_atom": 61, "layer_band_gap_eV": 0.0, "layer_states_at_fermi_level_per_eV_per_atom": 0.98, "layer_gap_of_one_spin_eV": 2.93, "layer_work_function_eV": 6.88, "layer_magnetic_order": "ferrimagnetic", "layer_net_moment_μB_per_formula_unit": 4.0, "layer_thickness_between_outermost_nuclei_Å": 2.71, "layer_strain_when_freed_percent": {"least": 0.1, "greatest": 0.4}, "layer_spacing_in_the_crystal_Å": 5.63, "shortest_contact_between_layers_Å": 3.48}, "ground_state": {"method": "r²SCAN+U+rVV10", "program": "dft", "energy_above_hull_meV_per_atom": 0, "magnetic_order": "ferrimagnetic"}, "notes_on_the_results": {"notes": ["The layer is a half-metal, whose Fermi level lies in the gap of one spin.", "Its electrons with a Hubbard U keep the orbitals that they fill in the crystal.", "The remaining notes are on the crystal's structure and ground state.", "The crystal comes out as a metal with its U, which suits insulators: a U favours moments, and an order of charges or orbitals that would open a gap can be missed."]}, "run_times": {"this_property": ["r²SCAN+U+rVV10 single point, 9 runs (8 atoms, spin-polarised): from 41 s (81 k-points, cell with vacuum) to 1.9 min (972 k-points) on 16 vCPUs (Intel Xeon), summing to 10 min.", "r²SCAN+U+rVV10 relaxation in a fixed cell, 4 runs (8 atoms, 81 k-points, spin-polarised, cell with vacuum, 4 steps): 33 to 61 s each on 16 vCPUs (Intel Xeon), summing to 3.2 min.", "r²SCAN+U+rVV10 single point with band energies, 2 runs (8 atoms, 81 k-points, spin-polarised, cell with vacuum): 63 s (bands at 64 k-points) and 83 s (bands at 114 k-points) on 16 vCPUs (Intel Xeon).", "Together these used 4.3 vCPU-hours."]}}